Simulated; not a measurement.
{"formula": "Pd3S", "space_group": "Cmcm", "property": "lattice thermal conductivity", "of": {"temperature_K": 600}, "method": {"name": "the phonons' Boltzmann equation with three-phonon, four-phonon and isotope scattering but none by electrons, and wave-like tunnelling between branches, on forces from r²SCAN", "program": "The DFT code, phono3py 4.13 and FourPhonon 1.3, with our own scripts for the force constants", "known_error": "In our tests near 300 K, some in PBEsol, crystals that were too anharmonic for this method or had imaginary modes came out at 0.3 to 4 times the measured value."}, "notes": ["In r²SCAN the crystal has no gap, or one of under 0.1 eV. Heat that electrons carry, which is most of a good metal's, is left out, and so is their scattering of phonons. In our test, InAs, InSb and black phosphorus, whose calculated gaps are under 0.1 eV, came within 13% of their measured conductivities. Cu, TiC and θ-TaN came within 15% of the lattice's part in published calculations that have that scattering, but W was 4 times as high. Al was about 2 to 3.5 times as high as published even without it.", "The supercells' electrons are smeared by 0.2 eV, which weakens any anomaly that comes from the Fermi surface.", "Wavevectors q are in the reciprocal axes of the conventional cell."], "caution": "Some of these results are doubtful; see the notes after them.", "values": {"conductivity_W_per_m_K": null}, "structure": {"cell": {"a": 7.357, "b": 5.352, "c": 6.411}, "sites": [["Pd", "4a", 0, 0, 0], ["Pd", "8g", 0.1942, 0.3452, 0.25], ["S", "4c", 0, 0.6919, 0.25]], "relaxed_in": "r²SCAN", "starting_structure": "a calculated one from the Materials Project"}, "ground_state": {"method": "r²SCAN", "program": "dft", "energy_above_hull_meV_per_atom": 0, "magnetic_order": "none"}, "notes_on_the_results": {"notes": ["The conductivity isn't settled at 600 K, since in displacements as large as thermal motion's the cubic forces are 31.9% of the harmonic ones, and we trust this perturbation theory only up to 30%. The fitted force constants give no imaginary phonon.", "The solution itself came to 1.24 W/(m K), as a mean over directions. That and the figures below may be far off, and count as no values. In our tests, crystals that were too anharmonic mostly came out at 0.4 to 0.9 times their measured conductivities, but CuI at 4 times. The force constants were fitted to the forces in 140 randomly displaced supercells, without the long-range forces of Born charges, which need a gap.", "By direction, the solution came to 1.30 W/(m K) along a, 1.47 along b and 0.94 along c.", "The heat capacity is 2.58 MJ/(m³ K). In displacements as large as classical thermal motion's, the cubic forces are 32% of the harmonic ones. The strongest bonds set that figure, which says little of a loosely held atom. Over all the modes, most of which carry little heat, the phonons' widths are on average 7.6% of their frequencies. Four-phonon collisions make 19% of the scattering of those that carry the heat.", "Half of the heat is carried by phonons below 44 cm⁻¹, and nine tenths below 121, in a spectrum that reaches 377 and whose widest gap runs from 209 to 275. Half is carried by free paths of over 7.0 nm, in modes that hold 0.97% of the heat capacity. Half is carried by phonons that are faster than 2.0 km/s, and half by those that live longer than 3.0 ps. These medians follow whichever modes still carry the heat, so more scattering can raise them.", "By frequency, in steps of 20 cm⁻¹ from zero, the shares of the heat are 14, 31, 19, 10, 10, 6, 3, 2 and 2%, with 3% above 180. By branch, counted from the lowest at each wavevector, the first 6 carry 20, 21, 27, 4, 3 and 5%, and the other 18 together 21%.", "These are the 8 modes with the largest shares of the heat on this mesh of 1,386 wavevectors, each with its number of equivalent wavevectors, its frequency, speed and lifetime, and their joint share: branch 3 at q = (0, 0, 1/9), ×2, 19 cm⁻¹, 3.3 km/s, 42 ps, 3.7%; branch 3 at q = (1/7, 0, 0), ×2, 32 cm⁻¹, 4.8 km/s, 15 ps, 3.4%; branch 3 at q = (0, 1/11, 1/9), ×4, 36 cm⁻¹, 4.5 km/s, 11 ps, 3.2%; branch 3 at q = (0, 1/11, 0), ×2, 30 cm⁻¹, 5.1 km/s, 14 ps, 2.9%; branch 3 at q = (1/7, 1/11, 1/9), ×8, 48 cm⁻¹, 4.4 km/s, 4.7 ps, 2.4%; branch 3 at q = (1/7, 1/11, 0), ×4, 44 cm⁻¹, 4.8 km/s, 6.5 ps, 2.2%; branch 3 at q = (1/7, 0, 1/9), ×4, 38 cm⁻¹, 4.5 km/s, 6.1 ps, 1.9%; branch 2 at q = (0, 0, 1/9), ×2, 12 cm⁻¹, 2.1 km/s, 39 ps, 1.4%. The modes nearest Γ also stand for the longer waves that the mesh misses, so their shares, and those of the lowest frequencies, depend on the mesh. The four-phonon rates are sampled at random, so the lifetime and share of a mode that is scattered mostly that way can be far off.", "It would be 22% higher without four-phonon scattering, the same with one isotope of each element, and the same by relaxation times. Tunnelling between modes gives 18% of it, or 0.22 W/(m K), which is left out of the shares of the heat above. Tunnelling isn't calculated again for any figure in grains, with one isotope or without four-phonon scattering. Our own correction for the longest sound waves, which phono3py's mesh samples poorly, gives 10% of the conductivity. In grains of 100 nm, whose walls scatter every phonon, it is 1.07 W/(m K), or 86% as much.", "At 600 K its phonons are strongly damped. Heat then also shifts their frequencies, which is left out, and can change the value by a third or more.", "A separate calculation of its harmonic spectrum, by frozen waves, found no imaginary mode at its own wavevectors."]}, "run_times": {"this_property": ["Drawing of randomly displaced supercells: 1 s on 4 vCPUs (AMD EPYC).", "r²SCAN single point, 144 runs: from 12 s (24 atoms, 48 k-points) to 3.6 min (40 atoms, 96 k-points) on 16 vCPUs, summing to 2.3 h.", "phono3py and FourPhonon, phonon Boltzmann transport with three-phonon scattering and randomly sampled four-phonon processes, after a fit of force constants to given forces (8 atoms, 1,386 three-phonon q-points): 4.6 min on 16 vCPUs (AMD EPYC).", "Together these used 38 vCPU-hours."]}}